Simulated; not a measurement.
{"formula": "Y2RhPt3In2", "space_group": "P3m1", "property": "orbital make-up of the electronic states", "method": {"name": "r²SCAN, with Löwdin's projections of the states", "program": "our DFT code", "known_error": "In our tests on 61 crystals, our DFT code and VASP agreed within 0.05 eV on a centre and 1 point on a share nine times in ten, but another choice of orbitals often changes a share by 10 to 60% of itself, and typically moves a centre by 0.1 eV, or by 0.3 for an early metal's d and 0.7 for a metal's p."}, "notes": ["Our DFT code projects the states on free atoms' orbitals, made orthogonal by Löwdin's method, and our own script averages over energy, so counts and shares are approximate.", "A shell's centre is the mean energy of the middle 80% of its filled states, over all its element's atoms, and its marks are the means around their 10% and 90% points. Its count includes its share of the bonds, so a formally empty shell has one too.", "Energies are from the Fermi level, and states are counted down to −12 eV, or −17 for Y 4d, In 5s and In 5p. A shell may have gaps between its marks, so its centre is a mean and needn't be a level. Weight in a distant band can pull a mark far out, and the centre too.", "Densities of states are of both spins, and are converged to about 5%, except beside narrow peaks and in dips. Those at the Fermi level are averaged over about 0.1 eV, so beside a steep edge they take in its tail.", "The rest of the states lies in shells that aren't named, such as most elements' outer s, or in no orbital, as between the atoms. Most metals' empty p shells aren't projected on, so their neighbours' counts and shares take in part of that weight.", "The d shell of Y is wide enough to take in part of the neighbours' states, so its weight in the filled states and at the Fermi level can be too high.", "These states are calculated without spin–orbit coupling, which would split In 5p and Pt 5d."], "structure": {"cell": {"a": 4.523, "c": 9.022}, "sites": [["Y", "1a", 0, 0, 0], ["Y", "1b", "1/3", "2/3", 0.4943], ["Rh", "1a", 0, 0, 0.3366], ["Pt", "1a", 0, 0, 0.6522], ["Pt", "1b", "1/3", "2/3", 0.157], ["Pt", "1b", "1/3", "2/3", 0.8407], ["In", "1c", "2/3", "1/3", 0.2542], ["In", "1c", "2/3", "1/3", 0.7463]], "relaxed_in": "r²SCAN", "starting_structure": "a calculated one from the Open Quantum Materials Database"}, "values": {"filled_shells": {"Y 4d": {"electrons_per_atom": 2.0, "centre_eV": -2.71, "lower_mark_eV": -5.8, "upper_mark_eV": -0.4}, "Rh 4d": {"electrons_per_atom": 8.5, "centre_eV": -1.97, "lower_mark_eV": -3.9, "upper_mark_eV": -0.9}, "Pt 5d": {"electrons_per_atom": 9.0, "centre_eV": -3.24, "lower_mark_eV": -4.6, "upper_mark_eV": -1.6}, "In 5s": {"electrons_per_atom": 1.2, "centre_eV": -6.2, "lower_mark_eV": -8.0, "upper_mark_eV": -1.3}, "In 5p": {"electrons_per_atom": 2.0, "centre_eV": -3.37, "lower_mark_eV": -5.8, "upper_mark_eV": -0.6}}, "states_at_the_fermi_level_per_eV_per_atom": 0.41, "mean_states_per_eV_per_atom_in_ranges_from_the_fermi_level": {"−1.5 to 0 eV": 0.77, "−0.3 to 0 eV": 0.4, "0 to 0.3 eV": 0.49, "0 to 1.5 eV": 0.42}, "shares_at_the_fermi_level_percent": {"Y 4d": 30, "In 5p": 25, "Pt 5d": 14, "Rh 4d": 12, "In 5s": 3, "the rest": 15}, "states_at_the_fermi_level_per_eV_per_atom_of_its_element": {"Y 4d": 0.5, "Rh 4d": 0.39, "Pt 5d": 0.16, "In 5s": 0.052, "In 5p": 0.42}}, "ground_state": {"method": "r²SCAN", "program": "our DFT code", "energy_above_hull_meV_per_atom": 28, "magnetic_order": "none"}, "notes_on_the_results": {"notes": ["Within 1.5 eV of the Fermi level the density of states, per eV and atom and averaged over about 0.1 eV, is highest (1.46) at −1.10 eV. Within 1.5 eV of the Fermi level it is lowest (0.19) at +1.10 eV."]}, "run_times": {"this_property": ["Our DFT code, r²SCAN single point with density of states (8 atoms, 324 k-points, 2,312-point k-mesh for the density of states): 43 s on 16 vCPUs (AMD EPYC)."]}}